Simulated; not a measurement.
{"material": "amorphous SiO₂/largely crystalline HfO₂ with an oxide layer of 75% Ti and 25% Pr", "family": "dipole layers between amorphous silica and largely crystalline hafnia", "design": {"dopant": "Ti", "codopant": "Pr", "share": 25}, "added_cations_1e14_per_cm2": {"Pr": 1.81, "Ti": 5.44}, "method": "Learned potentials made this structure. NEP89 quenched the two films, and PET-MAD relaxed them, and then, with every mass set to 25 u, melted the middle of the stack at 5000 K, held it at 3200 K for 4.5 ps, cooled it to 1400 K in 9 ps and then to 100 K, and relaxed it. r²SCAN in our DFT code at 500 eV (PAW, Γ point, dipole correction) then relaxed it for up to 12 steps, towards 0.12 eV/Å. Atoms tagged 0 stayed where the potentials put them, and those tagged 2 moved as one body. The undoped stacks' and crystalline oxides' values were calculated beforehand in our DFT code, with the same PAW files. A threshold shift is the vacuum step of a blank, which is the same stack with a layer of HfO₂, less this stack's. The learned potential is poor for open 4f shells, so it melted La in place of Pr, and only the DFT relaxation tells the two apart. There Pr is trivalent, with its 4f electrons held in the core, so their levels are left out of the gap.", "check_against_measurements": "This method missed its check: for six elements, differences between mean shifts were 0.32 V off, where 0.25 was allowed and predicting no change gives 0.44. That supports a large change's direction, and not its size. The other quantities are unchecked. No measured shift was compared for Pr. Measured with Ti alone, in other stacks: about +0.25 V for 1 nm of its oxide (Maeng et al., Applied Physics Letters 96, 082905, 2010).", "limits": "There is no silicon channel, gate metal or fixed charge, and the layer was put at the interface by hand. The potentials have no explicit long-range electrostatics. PET-MAD's energies favour large dipoles more than r²SCAN's do, so it probably exaggerates differences between layers. The slab's free faces can set its gap. The melt's height is fixed by an assumed volume for each oxide, which the added thickness mostly repeats.", "note": "This is one small glass. Its step scatters from glass to glass by 0.6 to 1.2 V, depending on the layer, so only the mean of many is a prediction. A state's shares are as our DFT code divides it among the atoms, and another division would give other shares.", "caution": "Some of these results are doubtful; see the notes after them.", "zero_of_the_shifts": "The blank only adds HfO₂ to HfO₂, which should shift nothing, yet its vacuum step lies 0.26 ± 0.05 V from that of the stack with no layer, for an unknown cause. So the zero of these shifts is unsure by about that much, and those from the blank were mostly more negative than the measured ones. This layer's mean shift is negative from the blank and positive from the stack with no layer, so the calculation doesn't show which way it moves a threshold.", "threshold_shift_of_all_cells_V": {"mean": -0.144, "standard_error": 0.068, "cells": 127, "mean_from_the_stack_with_no_layer": 0.122}, "r2SCAN": {"vacuum_step_hafnia_less_silica_eV": -1.561, "slab_gap_eV": 3.324, "highest_filled_state_shares": {"O": 0.93, "Si": 0.0, "Hf": 0.04, "Ti": 0.02, "Pr": 0.01}, "lowest_empty_state_shares": {"O": 0.2, "Si": 0.01, "Hf": 0.02, "Ti": 0.77, "Pr": 0.0}, "threshold_shift_V": -0.134, "largest_force_left_eV_per_angstrom": 0.064, "dopants": {"Pr": {"effective_coordination_number": 5.61, "oxygen_bond_angstrom": 2.434, "share_of_its_oxygens_on_Si": 0.3, "share_of_its_oxygens_on_Hf": 0.5}, "Ti": {"effective_coordination_number": 4.24, "oxygen_bond_angstrom": 1.861, "share_of_its_oxygens_on_Si": 0.18, "share_of_its_oxygens_on_Hf": 0.59}}, "Si_O_Si_bridges": 45, "oxygens_on_one_Si": 6, "O_O_bonds": 0}, "structure_from_the_learned_potentials": {"cell_angstrom": [10.5, 10.5, 29.0], "elements": "O O O O O Si Si O O O O O O O Si O O Si O O O Si Si Si Si O O Si O O O Si O Si O O O O O O O Si O O O Si O Si O O Si Si O O Si O Si O O Si Si O O O Si O Si O O Si O Si O O O O Hf Hf O Hf Hf O O O O O O O O Hf O O Hf Hf O Hf O Hf Hf O O O Hf O Hf Hf O Hf O Hf O O O O Hf O Hf Hf O Hf O Hf O Hf O O O O O O O O O O O O O O O Hf Hf Hf O O O O O O O O O O Ti O Ti Ti Pr Pr Ti Ti O O O O Ti O O", "tags": "00010000110000011110000101110100111110010010011010111110110100111001111021121221221111122221212221111121122211212212122211121112221211222121211211111111111111111111111", "positions_angstrom": [[8.595, 2.858, 5.214], [7.49, 2.323, 7.524], [4.572, 2.184, 7.808], [4.815, 6.288, 11.662], [8.938, 7.068, 8.465], [7.246, 3.088, 6.115], [4.482, 1.883, 6.219], [7.182, 4.684, 6.397], [8.042, 3.148, 11.832], [4.92, 0.119, 9.383], [0.291, 10.341, 7.878], [3.583, 8.041, 5.762], [9.866, 8.601, 6.172], [5.073, 6.066, 6.326], [10.054, 2.414, 5.816], [10.192, 4.608, 11.633], [2.076, 5.963, 11.932], [4.744, 1.733, 9.363], [3.32, 2.141, 10.017], [5.875, 2.416, 5.535], [7.478, 7.368, 6.363], [3.532, 6.531, 6.366], [8.811, 2.454, 8.446], [5.284, 7.761, 11.108], [6.568, 6.095, 6.9], [8.894, 3.726, 9.396], [2.554, 10.232, 10.447], [4.128, 2.653, 13.152], [2.935, 6.519, 7.886], [3.42, 4.923, 9.929], [10.207, 0.818, 5.478], [3.209, 9.513, 6.349], [0.075, 7.98, 14.874], [10.092, 8.803, 11.722], [0.87, 9.291, 12.556], [3.531, 2.65, 14.672], [8.952, 1.136, 9.358], [2.65, 5.409, 5.552], [6.499, 6.269, 8.521], [5.991, 2.275, 10.325], [4.184, 0.282, 5.974], [2.167, 3.931, 6.093], [0.971, 5.737, 9.586], [8.343, 9.506, 7.991], [10.048, 2.59, 7.426], [7.645, 6.764, 9.543], [5.742, 2.649, 13.001], [9.527, 10.202, 8.888], [8.01, 5.67, 10.677], [0.786, 3.398, 5.39], [3.525, 5.31, 11.504], [2.508, 1.238, 11.129], [9.931, 9.405, 10.224], [4.193, 8.157, 9.98], [0.648, 5.913, 11.172], [2.064, 4.099, 7.727], [3.665, 9.583, 9.45], [5.853, 8.333, 17.931], [1.741, 9.798, 5.754], [8.76, 4.272, 10.885], [8.673, 8.107, 7.196], [3.147, 9.31, 7.952], [10.236, 7.188, 11.516], [5.105, 8.814, 12.314], [7.838, 10.203, 13.408], [3.262, 2.797, 5.688], [2.335, 5.307, 8.798], [6.807, 7.833, 10.471], [7.196, 0.662, 12.229], [6.704, 2.142, 11.804], [8.771, 9.157, 12.597], [0.245, 10.005, 6.288], [4.03, 2.756, 23.72], [5.193, 2.77, 20.112], [2.143, 4.404, 18.057], [1.588, 2.755, 23.78], [9.166, 0.884, 19.676], [2.738, 4.505, 23.355], [9.238, 8.004, 21.766], [1.047, 9.671, 18.091], [0.149, 6.254, 22.256], [9.279, 9.76, 23.716], [0.001, 6.365, 20.144], [7.644, 1.398, 18.512], [7.934, 7.0, 16.056], [4.932, 9.768, 20.026], [1.07, 4.211, 14.678], [9.278, 2.759, 23.718], [6.837, 2.757, 23.773], [2.737, 1.005, 23.354], [6.518, 1.007, 21.955], [3.788, 6.733, 17.66], [7.984, 4.506, 23.347], [1.234, 2.594, 18.536], [1.588, 9.753, 23.779], [0.151, 2.756, 22.25], [9.24, 1.013, 21.762], [8.443, 1.49, 16.329], [3.882, 1.187, 19.731], [7.448, 3.914, 18.73], [3.908, 5.394, 15.171], [7.944, 6.507, 19.518], [2.737, 8.004, 23.356], [2.11, 0.725, 18.898], [1.396, 6.393, 18.479], [5.399, 6.257, 22.246], [6.514, 4.507, 21.956], [7.984, 8.006, 23.348], [5.041, 1.088, 18.092], [3.898, 4.53, 19.564], [3.99, 1.007, 21.768], [7.916, 9.663, 19.793], [6.838, 6.257, 23.772], [4.031, 9.759, 23.726], [9.15, 7.981, 19.688], [3.989, 8.011, 21.769], [4.241, 7.712, 19.391], [7.987, 1.007, 23.346], [1.266, 1.006, 21.964], [0.153, 9.754, 22.249], [5.219, 6.128, 20.114], [8.934, 4.816, 19.561], [8.688, 0.699, 14.4], [5.4, 2.756, 22.247], [4.698, 3.939, 17.78], [1.366, 0.69, 14.321], [10.185, 2.741, 19.964], [1.264, 4.507, 21.969], [1.59, 6.254, 23.786], [4.033, 6.257, 23.722], [10.465, 9.805, 20.05], [6.838, 9.758, 23.774], [6.765, 9.366, 14.323], [2.325, 8.412, 18.889], [9.235, 4.513, 21.763], [3.986, 4.511, 21.766], [9.279, 6.256, 23.727], [10.359, 7.967, 18.027], [1.266, 8.001, 21.967], [6.428, 10.146, 18.504], [5.399, 9.758, 22.25], [2.562, 4.14, 15.92], [9.435, 3.011, 15.667], [6.515, 8.008, 21.957], [2.718, 6.143, 19.941], [1.668, 6.252, 16.346], [3.55, 1.322, 12.414], [10.185, 0.967, 17.862], [3.644, 4.003, 12.414], [1.09, 1.8, 11.565], [5.161, 7.819, 15.433], [4.232, 0.058, 14.879], [6.138, 2.868, 17.988], [1.921, 9.829, 16.303], [3.47, 6.932, 15.863], [6.853, 8.314, 16.162], [9.887, 5.726, 15.735], [10.485, 2.461, 13.5], [1.27, 9.063, 14.355], [2.691, 0.915, 15.467], [2.961, 8.182, 14.35], [10.17, 5.02, 17.984], [6.749, 2.46, 16.333], [2.635, 2.866, 19.952], [4.742, 9.043, 14.09], [2.085, 2.22, 16.698], [7.608, 9.925, 16.813]]}, "structure_after_r2SCAN": {"cell_angstrom": [10.5, 10.5, 29.0], "elements": "O O O O O Si Si O O O O O O O Si O O Si O O O Si Si Si Si O O Si O O O Si O Si O O O O O O O Si O O O Si O Si O O Si Si O O Si O Si O O Si Si O O O Si O Si O O Si O Si O O O O Hf Hf O Hf Hf O O O O O O O O Hf O O Hf Hf O Hf O Hf Hf O O O Hf O Hf Hf O Hf O Hf O O O O Hf O Hf Hf O Hf O Hf O Hf O O O O O O O O O O O O O O O Hf Hf Hf O O O O O O O O O O Ti O Ti Ti Pr Pr Ti Ti O O O O Ti O O", "tags": "00010000110000011110000101110100111110010010011010111110110100111001111021121221221111122221212221111121122211212212122211121112221211222121211211111111111111111111111", "positions_angstrom": [[8.595, 2.858, 5.214], [7.49, 2.323, 7.524], [4.572, 2.184, 7.808], [4.872, 6.351, 11.642], [8.938, 7.068, 8.465], [7.246, 3.088, 6.115], [4.482, 1.883, 6.219], [7.182, 4.684, 6.397], [8.142, 3.165, 11.8], [4.982, 0.118, 9.353], [0.291, 10.341, 7.878], [3.583, 8.041, 5.762], [9.866, 8.601, 6.172], [5.073, 6.066, 6.326], [10.054, 2.414, 5.816], [10.25, 4.627, 11.612], [2.144, 5.973, 11.916], [4.821, 1.733, 9.341], [3.422, 2.18, 10.007], [5.875, 2.416, 5.535], [7.478, 7.368, 6.363], [3.532, 6.531, 6.366], [8.811, 2.454, 8.446], [5.339, 7.812, 11.06], [6.568, 6.095, 6.9], [8.913, 3.753, 9.364], [2.608, 10.268, 10.401], [4.25, 2.669, 13.039], [2.935, 6.519, 7.886], [3.456, 4.958, 9.9], [10.207, 0.818, 5.478], [3.209, 9.513, 6.349], [0.317, 8.008, 14.773], [10.229, 8.821, 11.69], [1.054, 9.305, 12.449], [3.697, 2.713, 14.562], [8.96, 1.141, 9.364], [2.65, 5.409, 5.552], [6.499, 6.269, 8.521], [6.104, 2.277, 10.251], [4.184, 0.282, 5.974], [2.167, 3.931, 6.093], [0.981, 5.746, 9.577], [8.343, 9.506, 7.991], [10.048, 2.59, 7.426], [7.659, 6.769, 9.529], [5.857, 2.603, 12.912], [9.527, 10.202, 8.888], [8.044, 5.691, 10.674], [0.786, 3.398, 5.39], [3.602, 5.355, 11.463], [2.566, 1.27, 11.068], [9.979, 9.398, 10.199], [4.233, 8.168, 9.941], [0.714, 5.931, 11.166], [2.064, 4.099, 7.727], [3.712, 9.599, 9.423], [6.172, 8.39, 17.776], [1.741, 9.798, 5.754], [8.818, 4.306, 10.851], [8.673, 8.107, 7.196], [3.147, 9.31, 7.952], [10.313, 7.202, 11.511], [5.203, 8.921, 12.218], [8.028, 10.291, 13.321], [3.262, 2.797, 5.688], [2.335, 5.307, 8.798], [6.858, 7.867, 10.436], [7.368, 0.668, 12.102], [6.83, 2.137, 11.716], [8.945, 9.179, 12.604], [0.245, 10.005, 6.288], [4.497, 2.818, 23.572], [5.642, 2.819, 19.966], [2.567, 4.471, 17.924], [2.055, 2.818, 23.632], [9.557, 0.941, 19.536], [3.204, 4.567, 23.206], [9.704, 8.067, 21.618], [1.43, 9.75, 17.992], [0.616, 6.316, 22.108], [9.745, 9.822, 23.568], [0.448, 6.426, 19.999], [8.02, 1.429, 18.386], [8.179, 7.055, 15.874], [5.362, 9.83, 19.899], [1.253, 4.3, 14.475], [9.744, 2.821, 23.57], [7.303, 2.819, 23.625], [3.203, 1.067, 23.205], [6.984, 1.07, 21.807], [4.054, 6.829, 17.509], [8.45, 4.569, 23.199], [1.647, 2.69, 18.436], [2.055, 9.815, 23.631], [0.618, 2.819, 22.102], [9.707, 1.075, 21.614], [8.782, 1.543, 16.229], [4.302, 1.25, 19.59], [7.927, 3.929, 18.584], [4.182, 5.413, 15.028], [8.387, 6.549, 19.355], [3.204, 8.066, 23.208], [2.543, 0.818, 18.714], [1.824, 6.468, 18.321], [5.866, 6.319, 22.098], [6.98, 4.57, 21.808], [8.451, 8.068, 23.2], [5.441, 1.14, 17.96], [4.318, 4.607, 19.435], [4.456, 1.07, 21.62], [8.339, 9.698, 19.624], [7.304, 6.32, 23.623], [4.497, 9.822, 23.577], [9.575, 8.026, 19.546], [4.455, 8.073, 21.621], [4.63, 7.785, 19.262], [8.453, 1.07, 23.197], [1.732, 1.068, 21.816], [0.619, 9.817, 22.101], [5.645, 6.207, 19.954], [9.374, 4.859, 19.43], [8.906, 0.817, 14.254], [5.866, 2.819, 22.099], [5.153, 4.052, 17.682], [1.471, 0.773, 14.208], [10.608, 2.8, 19.837], [1.73, 4.57, 21.82], [2.057, 6.316, 23.638], [4.5, 6.319, 23.574], [10.886, 9.874, 19.916], [7.305, 9.82, 23.626], [6.936, 9.497, 14.236], [2.726, 8.516, 18.782], [9.702, 4.575, 21.615], [4.453, 4.573, 21.618], [9.745, 6.318, 23.579], [10.765, 8.025, 17.881], [1.732, 8.063, 21.819], [6.821, 10.188, 18.364], [5.866, 9.82, 22.102], [2.742, 4.222, 15.72], [9.703, 3.1, 15.585], [6.982, 8.07, 21.809], [3.142, 6.222, 19.808], [1.965, 6.268, 16.18], [3.596, 1.344, 12.366], [10.549, 1.005, 17.744], [3.789, 4.03, 12.326], [1.145, 1.848, 11.441], [5.418, 7.87, 15.275], [4.39, 0.15, 14.775], [6.536, 2.936, 17.884], [2.139, 9.879, 16.134], [3.763, 6.963, 15.702], [7.116, 8.374, 16.012], [10.151, 5.774, 15.661], [10.593, 2.547, 13.37], [1.487, 9.106, 14.25], [2.828, 1.004, 15.313], [3.186, 8.228, 14.248], [10.588, 5.054, 17.851], [7.082, 2.484, 16.22], [3.074, 2.933, 19.828], [4.938, 9.144, 14.002], [2.258, 2.325, 16.53], [7.942, 9.961, 16.651]]}, "notes_on_the_results": {"known_limit": "Where our DFT code holds a lanthanide's 4f shell in the core, it uses pslibrary's PAW files with an added f projector. That projector was set by agreement with VASP, so a repeat in VASP isn't wholly independent. "}, "run_times": ["melt and quench of 2 cells with the learned potential PET-MAD, 64 runs (167 atoms): 2,218 to 6,392 s each on 4 vCPUs (AMD EPYC, Intel Xeon).", "r²SCAN relaxation in our DFT code, 128 runs (167 atoms): 130 to 1,013 s each on 16 vCPUs (AMD EPYC, Intel Xeon).", "HSE06 single point in our DFT code, 4 runs (167 atoms): 500 to 757 s each on 16 vCPUs (AMD EPYC)."]}